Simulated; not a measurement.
{"property": "segregation of a dopant, solute or vacancy to a planar fault", "host": "Pt", "host_structure": "fcc", "fault": "intrinsic stacking fault on (1 1 1)", "guest": "Y on a site of Pt", "series": ["Guests on sites of Pt at the intrinsic stacking fault on (1 1 1) in fcc Pt"], "definition": "A segregation energy is that of the cell with the guest at a site, less that with it at the reference, 12.6 Å from the fault's middle. A negative one means that the fault binds the guest.", "method": "r²SCAN, with plane waves and PAW, in a fixed periodic cell of 132 sites, in which the faults lie 25 Å apart and the guest 9.7 Å from its images. The learned potential PET-MAD, which knows no charge, relaxed 15 starts, with the guest or its neighbours pushed off each site. r²SCAN relaxed every atom, from each ideal site, keeping each start's symmetry. The plane waves faded out smoothly about a cutoff of 570 eV, with Gaussian smearing of 0.2 eV, and energies are taken to zero width. It was relaxed on 4×4×1 k-points, and its energy is on 7×7×2. The DFT code's search for lower electronic states ran on each final structure, on the coarser mesh, and included magnetic ones. PBEsol and RPBE repeated the main sites as single points on r²SCAN's structures, at 330 and 330 eV. The structures were scaled by 0.994 for PBEsol and 1.013 for RPBE, which brings the pure host to that functional's own volume. There is no spin–orbit coupling, and no vibration or temperature. Neighbours are listed out to 3.40 Å, or to 1.22 times the nearest one's distance if that is more.", "known_errors": "No segregation energy has been checked directly. The changes that they imply in an intrinsic fault's energy missed their check against four measured alloys of Cu and Ag, with 5 to 10% of solute: all fell, as measured, but the median error was 75% (8 mJ/m²), and the three of Cu fell too far. Wider or longer cells, or denser k-meshes, moved the energies of ten substitutional solutes in nonmagnetic elemental metals by 0.005 eV (5%) on average, and at most by 0.02. Larger cells weren't tried in compounds. A search with three times the starts and no symmetry changed one of 13 cases drawn at random, none of them an interstitial, by over 0.01 eV. That was Ni in TiN, by 0.06, which can leave its site in several directions. A metal's expansion is an estimate, corrected by the finer mesh's stress and a guessed stiffness, and can differ by 0.05 Å from its relaxed structure's.", "segregation_energy_on_the_site_nearest_the_fault's_middle_eV": {"r2SCAN": -0.278, "PBEsol": -0.258, "RPBE": -0.244}, "agreement": "The methods agree on the sign. They span 0.034, or 13% of their mean size.", "sites": [{"height_ang": -1.17, "segregation_energy_eV": {"r2SCAN": -0.278, "PBEsol": -0.258, "RPBE": -0.244}, "r2SCAN": {"without_the_guest": {"stacking": "hexagonal", "neighbours_ang": "6 Pt at 2.787, 3 Pt at 2.806, 3 Pt at 2.832", "bader_charge_e": -0.01}, "neighbours_ang": "6 Pt at 2.828, 3 Pt at 2.848, 3 Pt at 2.874", "move_off_the_site_ang": 0.08, "bader_charge_e": 1.76, "segregation_on_the_coarser_mesh_eV": -0.257}}, {"height_ang": -3.46, "segregation_energy_eV": {"r2SCAN": -0.225, "PBEsol": -0.197, "RPBE": -0.191}, "r2SCAN": {"without_the_guest": {"stacking": "cubic", "neighbours_ang": "3 Pt at 2.781, 6 Pt at 2.787, 3 Pt at 2.806", "bader_charge_e": 0.01}, "neighbours_ang": "6 Pt at 2.816, 3 Pt at 2.827, 3 Pt at 2.866", "move_off_the_site_ang": 0.1, "bader_charge_e": 1.76, "segregation_on_the_coarser_mesh_eV": -0.223}}, {"height_ang": -5.73, "segregation_energy_eV": {"r2SCAN": -0.029}, "r2SCAN": {"without_the_guest": {"stacking": "cubic", "neighbours_ang": "6 Pt at 2.783, 6 Pt at 2.787", "bader_charge_e": 0.0}, "neighbours_ang": "6 Pt at 2.812, 3 Pt at 2.820, 3 Pt at 2.828", "move_off_the_site_ang": 0.0, "bader_charge_e": 1.75, "segregation_on_the_coarser_mesh_eV": -0.043}}, {"height_ang": -10.28, "segregation_energy_eV": {"r2SCAN": 0.006}, "r2SCAN": {"without_the_guest": {"stacking": "cubic", "neighbours_ang": "12 Pt at 2.787", "bader_charge_e": 0.0}, "neighbours_ang": "6 Pt at 2.813, 6 Pt at 2.828", "move_off_the_site_ang": 0.0, "bader_charge_e": 1.75, "segregation_on_the_coarser_mesh_eV": 0.005}}, {"height_ang": -12.56, "role": "the reference", "stands_at_eV": 0.0, "r2SCAN": {"without_the_guest": {"stacking": "cubic", "neighbours_ang": "12 Pt at 2.787", "bader_charge_e": 0.0}, "neighbours_ang": "6 Pt at 2.813, 6 Pt at 2.828", "move_off_the_site_ang": 0.0, "bader_charge_e": 1.75}}], "change_in_the_fault's_energy_for_each_percent_of_those_sites_mJ_per_m2": {"about": "It's an estimate for dilute guests spread at random, with no segregation. One part sums the energies on the 6 atomic planes of Pt nearest the fault, and is uncertain by about 0.9, from the reference alone. The other is from the fault's own stress, as each per cent changes the lattice by +0.163%, taken as alike along all axes.", "r2SCAN": -18.7, "its_parts": {"from_the_sites": -25.3, "from_the_lattice": 6.7}}, "relaxation_volume_at_the_reference_from_the_cell's_pressure_r2SCAN_ang3": 7.5, "clean_fault_r2SCAN": {"energy_mJ_per_m2": 336, "expansion_along_the_normal_ang": 0.08, "volume_for_each_site_ang3": 15.36}, "perfect_crystal_r2SCAN": {"space_group": "Fm-3m (225)", "unstrained_cell_to_which_the_indices_refer": {"a_ang": 3.942, "b_ang": 3.942, "c_ang": 3.942, "alpha": 90.0, "beta": 90.0, "gamma": 90.0}, "bulk_modulus_at_fixed_shape_and_sites_GPa": 271}, "structures_r2SCAN": {"about": "The atoms are those nearest the guest, in Å from it, with z along the fault's normal.", "cell_ang": [[8.361, -4.827, 0.0], [0.0, 9.655, 0.0], [0.0, 0.0, 25.116]], "at_a_height_of_-1.17_ang": ["Y 0.000 0.000 0.000", "Pt 1.424 2.442 -0.075", "Pt 2.827 0.012 -0.075", "Pt -1.403 -2.454 -0.075", "Pt 1.403 -2.454 -0.075", "Pt -2.827 0.012 -0.075", "Pt -1.424 2.442 -0.075", "Pt 1.455 0.840 2.299", "Pt 0.000 -1.680 2.299", "Pt -1.455 0.840 2.299", "Pt 1.401 0.809 -2.375", "Pt 0.000 -1.618 -2.375", "Pt -1.401 0.809 -2.375", "Pt -2.758 -1.592 2.249", "Pt 2.758 -1.592 2.249", "Pt 0.000 3.185 2.249", "Pt -2.781 -1.606 -2.377", "Pt 2.781 -1.606 -2.377", "Pt 0.000 3.211 -2.377", "Pt 0.000 0.000 4.556", "Pt -4.171 -2.408 -0.090", "Pt 0.000 4.816 -0.090", "Pt 4.171 -2.408 -0.090", "Pt 1.393 -4.056 2.253", "Pt -2.816 3.234 2.253", "Pt 2.788 3.216 -2.396", "Pt 4.179 0.806 -2.396", "Pt -1.392 -4.023 -2.396", "Pt 1.392 -4.023 -2.396", "Pt -4.179 0.806 -2.396"], "at_the_reference": ["Y 0.000 0.000 0.000", "Pt 1.407 2.436 0.000", "Pt 2.813 0.000 0.000", "Pt -1.407 -2.436 0.000", "Pt 1.407 -2.436 0.000", "Pt -2.813 0.000 0.000", "Pt -1.407 2.436 0.000", "Pt 1.411 0.815 -2.312", "Pt -1.411 -0.815 2.312", "Pt 1.411 -0.815 2.312", "Pt 0.000 -1.630 -2.312", "Pt 0.000 1.630 2.312", "Pt -1.411 0.815 -2.312", "Pt 2.783 1.607 2.281", "Pt -2.783 -1.607 -2.281", "Pt 0.000 -3.213 2.281", "Pt 2.783 -1.607 -2.281", "Pt -2.783 1.607 2.281", "Pt 0.000 3.213 -2.281", "Pt 0.000 -4.827 0.000", "Pt 4.181 -2.414 0.000", "Pt 2.790 -3.220 2.287", "Pt 1.393 -4.026 -2.287", "Pt -1.393 4.026 2.287", "Pt -2.790 3.220 -2.287", "Pt 1.393 0.804 4.569", "Pt -1.393 -0.804 -4.569", "Pt 0.000 -1.608 4.569", "Pt 1.393 -0.804 -4.569", "Pt -1.393 0.804 4.569"]}, "run_times": ["r²SCAN relaxation of the perfect crystal, in the DFT code (1 atoms): 16 s on 8 vCPUs (AMD EPYC).", "r²SCAN relaxation of a fault, with single points of it and of the perfect crystal, in the DFT code (11 atoms): 445 s on 16 vCPUs (AMD EPYC).", "a search of a guest's sites and forms on the learned potential PET-MAD (132 atoms): 49 s on 16 vCPUs (Intel Xeon).", "r²SCAN runs of the wide cell without a guest, in the DFT code, 2 runs (132 atoms): 113 to 540 s each on 16 vCPUs (AMD EPYC, AMD EPYC 9755).", "r²SCAN relaxation and single point of a guest at one site, in the DFT code, 5 runs (132 atoms): 2,409 to 7,960 s each on 16 vCPUs (AMD EPYC, AMD EPYC 9755, Intel Xeon).", "PBEsol search for the perfect crystal's volume, in the DFT code (1 atoms): 5 s on 8 vCPUs (AMD EPYC).", "PBEsol single points on r²SCAN's structures, in the DFT code, 3 runs (132 atoms): 426 to 1,283 s each on 16 vCPUs (AMD EPYC 9755, Intel Xeon Platinum 8488C).", "RPBE search for the perfect crystal's volume, in the DFT code (1 atoms): 5 s on 8 vCPUs (AMD EPYC).", "RPBE single points on r²SCAN's structures, in the DFT code, 3 runs (132 atoms): 480 to 1,054 s each on 16 vCPUs (AMD EPYC 9755, Intel Xeon 6975P-C)."]}